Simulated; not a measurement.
{"formula": "V2Si4O11", "space_group": "P-1", "property": "relaxed structure and formation energy", "method": {"name": "r²SCAN+U (U = 1 eV on V)", "program": "dft", "known_error": "On oxides and halides with a U in our tests, it missed measured formation enthalpies by 0.03 eV per atom and volumes by 1% on average. Its competing phases and elements may have used any of our builds. Put on one zero, their energies agreed within 0.13 meV per atom in nine of ten, but about one magnetic run in fifty ended in another state."}, "notes": ["A learned potential took the relaxation's first steps, and DFT finished it. No distortion of lower symmetry was looked for, except any that an order of spins or orbitals brings, so the crystal may be unstable against one.", "The hull is built from a list of measured and predicted phases of these elements, in the same method. Most of those were relaxed by a learned potential and then loosely by DFT, which in a few left the potential's cell as it was.", "The energies of the metals with a U, and of O₂, F₂ and Cl₂, each have a shift that is fitted to measured formation enthalpies.", "A label such as V1 counts that element's sites, in the structure's order.", "The formation energy is relative to V's fitted energy, diamond Si and O₂'s fitted energy.", "In our tests on oxides, the gap in r²SCAN with a U missed measured ones by 0.5 eV on average, and was about as often too wide as too narrow.", "r²SCAN+U can choose the wrong magnetic order, or give one to a crystal that really has none."], "caution": "Some of these results are doubtful; see the notes after them.", "values": {"formation_energy_eV_per_atom": -2.859, "energy_above_hull_meV_per_atom": 89, "band_gap_eV": 1.72, "gap_is_direct": true, "least_direct_gap_eV": 1.72, "density_g_per_cm3": 3.3, "volume_Å3_per_atom": 11.53, "magnetic_order": "antiferromagnetic", "kind_of_order_is_decided_in_this_method": false, "net_moment_μB_per_formula_unit": 0.0, "dimensions_of_bonding": 3, "is_polar": false, "nearest_neighbours_Å": {"Si–O": 1.58, "V–O": 1.82}, "neighbours": {"V1": "6 O at 1.82 to 2.31 Å [VO₆ octahedron, uneven bonds, angles 70 to 112°]", "V2": "6 O at 1.83 to 2.20 Å [VO₆ octahedron, uneven bonds, angles 73 to 109°]", "Si1, Si2, Si3 and Si4": "4 O at 1.58 to 1.67 Å [SiO₄ tetrahedron, angles 103 to 118°]", "O1 and O9": "1 Si at 1.67 Å and 3 V at 2.08 to 2.31 Å", "O2, O3, O6, O10 and O11": "2 Si at 1.58 to 1.64 Å (129 to 148° apart)", "O4": "1 Si at 1.63 Å and 2 V at 1.98 and 2.25 Å", "O5 and O7": "1 Si at 1.59 to 1.62 Å and 1 V at 1.82 to 1.83 Å (Si–O–V 131 to 164°)", "O8": "1 Si at 1.63 Å and 2 V at 2.02 and 2.17 Å"}, "shortest_distances_of_other_pairs_Å": {"Si–Si": 2.92, "V–Si": 3.13, "V–V": 3.27}, "lowest_mixture_of_other_formulas": [{"formula": "SiO2", "space_group": "P3_221", "share_of_atoms": 0.529, "formation_energy_eV_per_atom": -3.12, "structure_is_from": "the Materials Project"}, {"formula": "V2SiO5", "space_group": "Fddd", "share_of_atoms": 0.471, "formation_energy_eV_per_atom": -2.754, "structure_is_from": "Alexandria"}], "energy_above_that_mixture_meV_per_atom": 89}, "structure": {"cell": {"a": 6.898, "b": 7.203, "c": 8.527, "alpha": 100.02, "beta": 102.67, "gamma": 102.69}, "sites": [["V", "2i", 0.136, 0.3758, 0.1141], ["V", "2i", 0.3656, 0.6223, 0.8873], ["Si", "2i", 0.01, 0.2116, 0.7246], ["Si", "2i", 0.2789, 0.6205, 0.4801], ["Si", "2i", 0.2723, 0.9832, 0.1073], ["Si", "2i", 0.4494, 0.2242, 0.7124], ["O", "2i", 0.073, 0.4147, 0.8741], ["O", "2i", 0.1398, 0.7713, 0.4405], ["O", "2i", 0.0883, 0.9652, 0.1978], ["O", "2i", 0.1959, 0.7972, 0.9474], ["O", "2i", 0.1736, 0.4215, 0.3369], ["O", "2i", 0.2071, 0.1626, 0.6811], ["O", "2i", 0.3003, 0.5878, 0.662], ["O", "2i", 0.3222, 0.2017, 0.0734], ["O", "2i", 0.4406, 0.581, 0.1299], ["O", "2i", 0.4999, 0.728, 0.453], ["O", "2i", 0.4732, 0.9565, 0.2311]], "relaxed_in": "r²SCAN+U (U = 1 eV on V)", "before_relaxation": {"source": "a calculated one from the Alexandria database", "space_group": "P-1", "cell": {"a": 6.99, "b": 7.371, "c": 8.617, "alpha": 99.67, "beta": 101.37, "gamma": 104.64}, "sites": [["V", "2i", 0.1126, 0.3753, 0.1144], ["V", "2i", 0.3846, 0.6227, 0.8864], ["Si", "2i", 0.0187, 0.2205, 0.7199], ["Si", "2i", 0.2723, 0.6218, 0.478], ["Si", "2i", 0.2724, 0.9824, 0.1049], ["Si", "2i", 0.4557, 0.2157, 0.7218], ["O", "2i", 0.087, 0.4184, 0.8731], ["O", "2i", 0.1049, 0.742, 0.4444], ["O", "2i", 0.1071, 0.9576, 0.2154], ["O", "2i", 0.1816, 0.7963, 0.9457], ["O", "2i", 0.199, 0.4209, 0.3394], ["O", "2i", 0.2125, 0.1615, 0.6828], ["O", "2i", 0.3126, 0.5917, 0.6604], ["O", "2i", 0.3184, 0.1996, 0.0711], ["O", "2i", 0.4332, 0.5846, 0.1276], ["O", "2i", 0.4789, 0.7589, 0.4442], ["O", "2i", 0.4857, 0.9605, 0.2065]]}}, "notes_on_the_results": {"notes": ["The lowest orders that were compared lie within 1 meV per magnetic atom of each other, so in this method the crystal would order only below about 10 K, if at all, unless other pairs of spins couple more strongly.", "Through its 6 O, each V shares edges with 4 V, and corners with 6 Si. Through their 4 O, Si1 and Si4 each share corners with 3 V and 3 Si (Si–O–Si 129 to 148°). Through its 4 O, Si2 shares corners with 2 V and 2 Si (Si–O–Si 129 to 133°). Through its 4 O, Si3 shares corners with 4 V and 2 Si (Si–O–Si 129 to 137°).", "No other structure of this formula was found to lie lower.", "The magnetic order is undecided, since the lowest states are too close to rank with confidence.", "The gap depends on the order: in r²SCAN+U and on the same k-points, another state, with a net moment of 4.0 μB per formula unit, has a gap that is 0.16 eV narrower.", "Occupations of the d shells' natural orbitals, out of 1 for each spin, with U = 1 eV on V: V1, majority 0.99 × 2, 0.27, 0.20, 0.15 and minority 0.22, 0.15, 0.12, 0.08, 0.04; V2, majority 0.99 × 2, 0.26, 0.18, 0.16 and minority 0.21, 0.16, 0.12, 0.08, 0.04.", "The electrons with a U may settle in several states, and this is the lowest that a search found in this cell.", "The band gap is direct, at the zone-boundary point k = (0.5, 0, 0). The conduction bands are as low at a point near k = (0.47, 0.05, −0.23), to within 0.01 eV. Here k is in the reciprocal axes of the conventional cell."]}, "run_times": {"relaxation_and_ground_state": ["The learned potential PET-OMat, first guess at the structure, which DFT may not use (34 atoms): 20 s on 4 vCPUs (AMD EPYC).", "r²SCAN+U single point, 46 runs (spin-polarised): from 7 s (34 atoms, 18 k-points, light settings) to 94 s (34 atoms, 120 k-points) on 16 vCPUs (AMD EPYC), summing to 12 min.", "r²SCAN+U single point (34 atoms, 18 k-points, light settings): 10 s on 4 vCPUs (AMD EPYC).", "r²SCAN+U search for the lowest filling of the orbitals, 2 runs (34 atoms, 8 k-points, spin-polarised, light settings): 40 s to 4.5 min each on 4 vCPUs.", "r²SCAN+U relaxation, 2 runs (34 atoms, spin-polarised): 54 s (36 k-points, 15 steps) and 3.6 min (120 k-points, 6 steps) on 16 vCPUs (AMD EPYC).", "r²SCAN+U single point with band energies, 2 runs (34 atoms, 120 k-points, spin-polarised): 89 s (bands at 78 k-points) and 93 s (bands at 38 k-points) on 16 vCPUs (AMD EPYC).", "Together these used 5.6 vCPU-hours."]}}